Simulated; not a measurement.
{"formula": "Cu2GeS3", "space_group": "Fdd2", "property": "effective masses", "method": {"name": "r²SCAN without spin–orbit coupling or phonons, as the bare bands' conductivity masses, averaged over each edge's carriers at 300 K", "program": "The DFT code and BoltzTraP2 26.3.1"}, "notes": ["A carrier's mass is the harmonic mean over directions.", "The distance to the next band is the least at one k-point, among the states within 0.1 eV of the edge.", "A density-of-states mass gives the effective density of states at 300 K, and can lie under the conductivity mass where a band isn't parabolic.", "The remaining notes are on the crystal's structure and ground state.", "r²SCAN puts Cu's and Ag's filled d levels too high, so such a compound's gap is typically 0.6 to 1.1 eV too narrow, and can close."], "caution": "Some of these results are doubtful; see the notes after them.", "structure": {"cell": {"a": 7.46, "b": 22.419, "c": 10.493}, "sites": [["Cu", "8a", 0, 0, 0], ["Cu", "8a", 0, 0, 0.4964], ["Cu", "16b", 0.0048, 0.1687, 0.4957], ["Ge", "16b", 0.0166, 0.3321, 0.4968], ["S", "16b", 0.0001, 0.4159, 0.8758], ["S", "16b", -0.0018, 0.0827, 0.8687], ["S", "16b", 0.0027, 0.2474, 0.8731]], "relaxed_in": "r²SCAN", "starting_structure": "a calculated one from the Materials Project"}, "values": {"electron_mass_mₑ": 0.14, "electron_masses_by_direction_mₑ": {"along c": 0.13, "along a": 0.14, "along b": 0.15}, "electron_density_of_states_mass_mₑ": 0.12, "effective_density_of_conduction_states_at_300_K_per_cm3": 1e+18, "conduction_bottom_at": "Γ", "distance_to_the_next_conduction_band_eV": 0.47, "hole_mass_mₑ": 0.78, "hole_masses_by_direction_mₑ": {"along c": 0.6, "along a": 0.79, "along b": 1.1}, "hole_density_of_states_mass_mₑ": 0.81, "effective_density_of_valence_states_at_300_K_per_cm3": 1.8e+19, "valence_top_at": "Γ", "distance_to_the_next_valence_band_eV": 0.03}, "ground_state": {"method": "r²SCAN", "program": "dft", "energy_above_hull_meV_per_atom": 12, "magnetic_order": "none"}, "notes_on_the_results": {"notes": ["The gap of these bands, 0.25 eV, is well under HSE06's with spin–orbit coupling, 1.04, so a light band's mass is probably too light."], "on_the_method": {"known_error": "These bands' gap is far from HSE06's, which our tests don't cover, and a light band's mass can then be off by a factor of two or more."}}, "run_times": {"this_property": ["r²SCAN single point with band energies, 6 runs (24 atoms, 48 k-points): from 23 s (bands at 30 k-points) to 3.5 min (bands at 320 k-points) on 16 vCPUs (AMD EPYC), summing to 10 min.", "BoltzTraP2, band interpolation and Boltzmann transport (24 atoms, 6 bands, 613 irreducible k-points): 13 s on 4 vCPUs (AMD EPYC).", "Together these used 2.8 vCPU-hours."]}}